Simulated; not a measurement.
{"formula": "BaSr2PbS4", "space_group": "Imma", "property": "refractive index and optical absorption", "method": {"name": "r²SCAN+rVV10 by independent particles, moved to HSE06's gap, without excitons, local fields, phonons or spin–orbit coupling", "program": "dft", "known_error": "In our tests on 54 crystals with direct gaps over 1.2 eV, it missed the refractive index measured below the gap by 3% on average, while Abbe numbers were about a quarter too high, and absorption near the edge was often only half the measured."}, "notes": ["If p, d or f levels of Pb form a band edge, spin–orbit coupling mixes them, which can brighten a weak or forbidden transition, though not one that parity forbids, and can shrink the spread between polarisations.", "The onsets share the error of HSE06's gap. In our tests on 56 compounds of Tl, Pb or Bi, HSE06 without spin–orbit coupling missed the measured gap by 0.5 eV on average, and was usually too wide.", "Coordinates of k are in the reciprocal axes of the conventional cell.", "The remaining notes are on the crystal's structure and ground state.", "The gap in r²SCAN+rVV10 is typically 20 to 30% too narrow, by our tests.", "With spin–orbit coupling a gap in r²SCAN+rVV10 is usually too narrow, so it needn't be nearer the real one than the gap without."], "caution": "Some of these results are doubtful; see the notes after them.", "values": {"refractive_index_at_long_wavelengths": 2.35, "electronic_permittivity": 5.53, "refractive_index_at_589_nm": 2.5, "refractive_index_at_589_nm_by_polarisation": {"along a": 2.49, "along b": 2.51, "along c": 2.49}, "birefringence_at_long_wavelengths": 0.01, "birefringence_at_589_nm": 0.016, "abbe_number": 12, "onset_of_direct_absorption_at_1_per_μm_eV": 3.34, "onset_above_band_gap_eV": 0.12, "onset_of_direct_absorption_at_10_per_μm_eV": 3.9, "direct_absorption_at_589_nm_per_μm": 0, "efficiency_of_an_ideal_solar_cell_0.5_μm_thick_by_direct_absorption_percent": 2.0}, "structure": {"cell": {"a": 8.622, "b": 8.634, "c": 12.19}, "sites": [["Ba", "4c", 0.25, 0.25, 0.25], ["Sr", "4a", 0, 0, 0], ["Sr", "4d", 0.25, 0.25, 0.75], ["Pb", "4b", 0, 0, 0.5], ["S", "8h", 0, 0.0101, 0.7509], ["S", "8i", 0.2483, 0.25, 0.9951]], "relaxed_in": "r²SCAN+rVV10", "starting_structure": "a calculated one from the Alexandria database"}, "ground_state": {"method": "r²SCAN+rVV10", "program": "dft", "energy_above_hull_meV_per_atom": 24, "magnetic_order": "none"}, "notes_on_the_results": {"notes": ["Every transition is moved up by 0.38 eV, which makes the least direct gap 3.26 eV, as in HSE06. The band gap in HSE06 is 3.22 eV, and without phonons nothing is absorbed between the two.", "The transition across r²SCAN+rVV10's least direct gap, at the zone-boundary point k = (0.5, 0, 0.5), is weak: its Kane energy 2|p|²/m is 0.93 eV, as a mean over polarisations (2.5 along a, 0.00 along b and 0.30 along c). The first transition at that point whose mean Kane energy is 1 eV or more lies 0.66 eV higher.", "Some polarisation reaches 1 per μm at 3.27 eV, and at 3.72 eV all of them do, a spread of 0.45 eV. By axis, it is first reached at 3.27 eV along a, 3.47 eV along b and 3.72 eV along c.", "Up to 10 eV, the mean ε₂, smoothed by 0.1 eV, has peaks of 11 at 4.8 eV and 5.3 at 7.7 eV.", "Spin–orbit coupling, which is left out, narrows the least direct gap by 0.40 eV, and may move the onsets by as much. A solar cell's efficiency could be far from this one."]}, "run_times": {"this_property": ["HSE06 single point with band energies (16 atoms, 3×3×3 k-mesh, bands at 7 k-points): 30 s on 16 vCPUs (Intel Xeon).", "r²SCAN+rVV10 single point with independent-particle optics (16 atoms, 48 k-points, 179 bands, k·p interpolation between the k-points): 2.9 min on 4 vCPUs (Intel Xeon).", "r²SCAN+rVV10 single point with independent-particle optics (16 atoms, 48 k-points, 1 k-point for the optics, 65 empty bands): 62 s on 4 vCPUs (Intel Xeon).", "Together these used 24 vCPU-minutes."]}}